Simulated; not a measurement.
{"formula": "Mg2Ni3In", "space_group": "P6_3/mmc", "property": "Bader charges", "method": {"name": "r²SCAN, with Bader's analysis of the density", "program": "our DFT code", "known_error": "In our tests on over 100 crystals, our DFT code's and VASP's mean charges of an element differed by 0.01 e in the median, and by about 0.3 e at most, in perchlorates, where our DFT code's match a calculation with all the electrons."}, "notes": ["A Bader charge is not an oxidation state: in a salt it's usually smaller, and in an alloy it also counts how the atoms share the space.", "Our own script averages the atoms' charges, and gives any maximum of the density on a bond between two like atoms of a non-metal or metalloid to those atoms.", "Electrons between the atoms, as in an electride, count as an atom's unless the density has a maximum there."], "values": {"mean_charges_e": {"Mg": 1.57, "Ni": -0.94, "In": -0.31}, "mean_basin_volumes_Å3": {"Mg": 6.1, "Ni": 18.7, "In": 21.1}}, "structure": {"cell": {"a": 5.102, "c": 7.937}, "sites": [["Mg", "4f", "1/3", "2/3", 0.0698], ["Ni", "6h", 0.8206, 0.6412, 0.25], ["In", "2a", 0, 0, 0]], "relaxed_in": "r²SCAN", "starting_structure": "a calculated one from the Alexandria database"}, "ground_state": {"method": "r²SCAN", "program": "our DFT code", "energy_above_hull_meV_per_atom": 35, "magnetic_order": "none"}, "run_times": {"this_property": ["Our DFT code, r²SCAN single point with Bader charges (12 atoms, 700 k-points): 38 s on 4 vCPUs (Intel Xeon)."]}}